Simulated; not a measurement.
{"formula": "NaF", "space_group": "Fm-3m", "property": "an insulator's onset of absorption, refractive index and limiting solar efficiency", "method": {"name": "an absorption spectrum, starting from the crystal as relaxed in r²SCAN", "program": "dft", "settings": {"gap": "own", "wavelength": 589, "thickness": 500}, "run_in": "r²SCAN", "by_quantity": ["optical gap: r²SCAN with independent particles and r²SCAN's gap, where absorption reaches 1 per μm", "birefringence: r²SCAN with independent particles and r²SCAN's gap, at 589 nm; in size", "birefringence: r²SCAN with independent particles and r²SCAN's gap, at long wavelengths; in size", "electronic permittivity: r²SCAN with independent particles and r²SCAN's gap", "refractive index: r²SCAN with independent particles and r²SCAN's gap, at 589 nm", "refractive index: r²SCAN with independent particles and r²SCAN's gap, at long wavelengths"], "in_general": "Direct transitions are summed as independent particles, usually on r²SCAN's bands, and all are moved by one shift, to the chosen method's least direct gap. Excitons, local fields, phonons and spin–orbit coupling are left out. Abbe numbers are typically a quarter too high, and absorption near the edge is often only half the measured. The DFT code gives the shifted dielectric function and the gap's transitions, from few k-points, since it interpolates by k·p theory. Our own scripts work out the absorption, indices, Kane energy and a film's limiting efficiency under NREL's ASTM G173 spectrum."}, "values": {"photon_energy_at_which_absorption_reaches_1_per_μm_in_eV": 7.28, "height_of_the_onset_of_absorption_above_the_band_gap_in_eV": 0.0, "Kane_energy_of_the_transition_across_the_least_direct_gap_in_eV": 6.67, "spread_of_the_onset_of_absorption_between_polarisations_in_eV": 0, "absorption_coefficient_at_589_nm_in_per_μm": 0, "limiting_solar_efficiency_of_a_film_500_nm_thick_in_%": 0, "refractive_index_at_589_nm": 1.36, "refractive_index_at_589_nm_if_that_lies_below_the_direct_gap": 1.36, "long-wave_refractive_index_by_independent_particles": 1.35, "electronic_permittivity_by_independent_particles": 1.83, "birefringence_at_589_nm": 0, "birefringence_at_589_nm_if_that_lies_below_the_direct_gap": 0, "long-wave_birefringence_by_independent_particles": 0, "Abbe_number": 79.4}, "structure": {"cell": {"a": 4.594}, "sites": [["Na", "4a", 0, 0, 0], ["F", "4b", 0.5, 0.5, 0.5]], "relaxed_in": "r²SCAN", "starting_structure": "a measured one from the Crystallography Open Database"}, "notes_on_the_results": {"notes": ["Optical spectrum by independent particles, in the DFT code with r²SCAN, without excitons, local fields, phonons or spin–orbit coupling. The least direct gap is the same as in r²SCAN, 7.28 eV. That is also its band gap.", "The transition across r²SCAN's least direct gap, at Γ, is allowed: its Kane energy 2|p|²/m is 6.67 eV, as a mean over polarisations. That is summed over the 3 transitions within about 0.03 eV of the lowest.", "Averaged over polarisations, absorption reaches 1 per μm (10⁴ cm⁻¹) at 7.28 eV, which is at the band gap of 7.28 eV, and 10 per μm at 7.78 eV. At 589 nm (2.10 eV) there is none.", "Up to 14 eV, the mean ε₂ has a peak of 1.1 at 12.2 eV.", "With the ions held, the mean permittivity is 1.83 in the static limit, for a long-wave index of 1.35. At 589 nm the refractive index is 1.36. The index rises by 0.0045 from 656 to 486 nm, for an Abbe number of 79.4.", "So wide a gap takes little sunlight: a film 500 nm thick would have a limiting efficiency of 0.0%."]}, "run_times": {"this_calculation": ["r²SCAN single point with independent-particle optics, 2 runs (2 atoms, 9×9×9 k-mesh): 4 s (1 k-point for the optics, 6 empty bands) and 7 s (8 empty bands) on 4 vCPUs (Intel Xeon)."]}}